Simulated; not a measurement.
{"formula": "La2CoPtC", "space_group": "P4/mmm", "property": "orbital make-up of the electronic states", "method": {"name": "r²SCAN, with Löwdin's projections of the states", "program": "our DFT code", "known_error": "In our tests on 61 crystals, our DFT code and VASP agreed within 0.05 eV on a centre and 1 point on a share nine times in ten, but another choice of orbitals often changes a share by 10 to 60% of itself, and typically moves a centre by 0.1 eV, or by 0.3 for an early metal's d and 0.7 for a metal's p."}, "notes": ["Our DFT code projects the states on free atoms' orbitals, made orthogonal by Löwdin's method, and our own script averages over energy, so counts and shares are approximate.", "A shell's centre is the mean energy of the middle 80% of its filled states, over all its element's atoms, and its marks are the means around their 10% and 90% points. Its count includes its share of the bonds, so a formally empty shell has one too.", "Energies are from the Fermi level, and states are counted down to −12 eV, or −17 for La 5d and C 2p. A shell may have gaps between its marks, so its centre is a mean and needn't be a level. Weight in a distant band can pull a mark far out, and the centre too.", "Densities of states are of both spins, and are converged to about 5%, except beside narrow peaks and in dips. Those at the Fermi level are averaged over about 0.1 eV, so beside a steep edge they take in its tail.", "The rest of the states lies in shells that aren't named, such as most elements' outer s, or in no orbital, as between the atoms. Most metals' empty p shells aren't projected on, so their neighbours' counts and shares take in part of that weight.", "The d shell of La is wide enough to take in part of the neighbours' states, so its weight in the filled states and at the Fermi level can be too high.", "The f shell of La is empty in the free atom, so its count is mixed in from other states, and its weight in the filled states and at the Fermi level depends much on the projection.", "These states are calculated without spin–orbit coupling, which would split Pt 5d.", "The remaining notes are on the crystal's structure and ground state.", "r²SCAN puts the magnetic metals Cr, Fe and Co too low in energy beside many of their compounds, so one that has been made can seem unstable, most of all where that element is among its competing phases.", "r²SCAN can give a metal moments that are too large, or that the real one lacks, and can choose the wrong order."], "structure": {"cell": {"a": 5.31, "c": 3.626}, "sites": [["La", "2e", 0, 0.5, 0.5], ["Co", "1a", 0, 0, 0], ["Pt", "1c", 0.5, 0.5, 0], ["C", "1b", 0, 0, 0.5]], "relaxed_in": "r²SCAN", "starting_structure": "a calculated one from the Alexandria database"}, "values": {"filled_shells": {"La 5d": {"electrons_per_atom": 2.0, "centre_eV": -2.72, "lower_mark_eV": -6.3, "upper_mark_eV": -0.6}, "La 4f": {"electrons_per_atom": 0.2, "centre_eV": -2.18, "lower_mark_eV": -4.4, "upper_mark_eV": -0.6}, "Co 3d": {"electrons_per_atom": 7.7, "centre_eV": -2.26, "lower_mark_eV": -4.4, "upper_mark_eV": -0.9}, "Pt 5d": {"electrons_per_atom": 9.0, "centre_eV": -3.07, "lower_mark_eV": -3.6, "upper_mark_eV": -2.1}, "C 2p": {"electrons_per_atom": 3.3, "centre_eV": -3.04, "lower_mark_eV": -5.2, "upper_mark_eV": -1.1}}, "states_at_the_fermi_level_per_eV_per_atom": 0.45, "mean_states_per_eV_per_atom_in_ranges_from_the_fermi_level": {"−1.5 to 0 eV": 0.64, "−0.3 to 0 eV": 0.35, "0 to 0.3 eV": 0.6, "0 to 1.5 eV": 0.86}, "shares_at_the_fermi_level_percent": {"La 5d": 44, "Co 3d": 22, "Pt 5d": 7, "C 2p": 6, "La 4f": 5, "the rest": 17}, "states_at_the_fermi_level_per_eV_per_atom_of_its_element": {"La 5d": 0.49, "La 4f": 0.053, "Co 3d": 0.5, "Pt 5d": 0.16, "C 2p": 0.13}}, "ground_state": {"method": "r²SCAN", "program": "our DFT code", "energy_above_hull_meV_per_atom": 87, "magnetic_order": "antiferromagnetic"}, "notes_on_the_results": {"notes": ["Within 1.5 eV of the Fermi level the density of states, per eV and atom and averaged over about 0.1 eV, is highest (1.23) at −1.20 eV. Within 1.5 eV of the Fermi level it is lowest (0.25) at −0.40 eV."]}, "run_times": {"this_property": ["Our DFT code, r²SCAN single point with density of states (10 atoms, 252 k-points, 1,573-point k-mesh for the density of states, spin-polarised): 44 s on 16 vCPUs (AMD EPYC)."]}}